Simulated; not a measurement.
{"formula": "Sr4MgRu3O12", "space_group": "Im-3m", "property": "relaxed structure and formation energy", "method": {"name": "r²SCAN", "program": "dft", "known_error": "On oxides and halides in our tests, it missed measured formation enthalpies by 0.07 eV per atom and volumes by 1% on average. Its competing phases and elements may have used any of our builds. Put on one zero, their energies agreed within 0.13 meV per atom in nine of ten, but about one magnetic run in fifty ended in another state."}, "notes": ["A learned potential took the relaxation's first steps, and DFT finished it. No distortion of lower symmetry was looked for, except any that an order of spins or orbitals brings, so the crystal may be unstable against one.", "The hull is built from a list of measured and predicted phases of these elements, in the same method. Most of those were relaxed by a learned potential and then loosely by DFT, which in a few left the potential's cell as it was.", "In our tests the cohesive energies of 22 transition metals missed by 0.4 eV per atom on average, and a compound carries its elements' errors in proportion.", "The states at the Fermi level are averaged over about 0.1 eV.", "A label such as O1 counts that element's sites, in the structure's order.", "The formation energy is relative to fcc Sr (ferromagnetic in r²SCAN, unlike the real metal; the moments lower that metal by about 8 meV per Sr atom), hcp Mg, hcp Ru and O₂ molecules.", "Our list of phases has no other structure of this formula, so none was compared.", "Without a U, r²SCAN can turn an insulating oxide or halide with moments into a metal.", "The calculation leaves out spin–orbit coupling, which is strong on Ru, and can change or remove the moments, and with them the order and any gap.", "r²SCAN can give a metal moments that are too large, or that the real one lacks, and can choose the wrong order."], "structure": {"cell": {"a": 7.872}, "sites": [["Sr", "8c", 0.25, 0.25, 0.25], ["Mg", "2a", 0, 0, 0], ["Ru", "6b", 0, 0.5, 0.5], ["O", "12d", 0.25, 0, 0.5], ["O", "12e", 0.2573, 0, 0]], "relaxed_in": "r²SCAN", "before_relaxation": {"source": "a calculated one from the Alexandria database", "space_group": "Im-3m", "cell": {"a": 7.944}, "sites": [["Sr", "8c", 0.25, 0.25, 0.25], ["Mg", "2a", 0, 0, 0], ["Ru", "6b", 0, 0.5, 0.5], ["O", "12d", 0.25, 0, 0.5], ["O", "12e", 0.2561, 0, 0]]}}, "values": {"formation_energy_eV_per_atom": -2.229, "energy_above_hull_meV_per_atom": 41, "cohesive_energy_eV_per_atom": 5.32, "band_gap_eV": 0.0, "states_at_fermi_level_per_eV_per_atom": 0.08, "unenhanced_sommerfeld_coefficient_mJ_per_K2_per_mol_of_atoms": 0.18, "density_g_per_cm3": 5.92, "volume_Å3_per_atom": 12.19, "magnetic_order": "antiferromagnetic", "kind_of_order_is_decided_in_this_method": true, "net_moment_μB_per_formula_unit": 0.0, "dimensions_of_bonding": 3, "is_polar": false, "nearest_neighbours_Å": {"Ru–O": 1.91, "Mg–O": 2.03, "Sr–O": 2.78}, "neighbours": {"Sr": "12 O at 2.78 Å [SrO₁₂ cuboctahedron]", "Mg": "6 O at 2.03 Å [MgO₆ octahedron]", "Ru": "6 O (2 at 1.91 and 4 at 1.97 Å) [RuO₆ octahedron]", "O1": "2 Ru at 1.97 Å (180° apart) and 4 Sr at 2.78 Å", "O2": "1 Ru at 1.91 Å, 1 Mg at 2.03 Å and 4 Sr at 2.78 Å"}, "shortest_distances_of_other_pairs_Å": {"Sr–Mg": 3.41, "Sr–Ru": 3.41, "Sr–Sr": 3.94, "Mg–Ru": 3.94, "Ru–Ru": 3.94}, "lowest_mixture_of_other_formulas": [{"formula": "Sr3MgRu2O9", "space_group": "P2_1/c", "share_of_atoms": 0.75, "formation_energy_eV_per_atom": -2.343, "structure_is_by_analogy": true}, {"formula": "SrRuO3", "space_group": "Pnma", "share_of_atoms": 0.25, "formation_energy_eV_per_atom": -2.052, "structure_is_from": "the Materials Project"}], "energy_above_that_mixture_meV_per_atom": 41}, "notes_on_the_results": {"notes": ["Through its 12 O, Sr shares faces with 6 Sr, 2 Mg and 6 Ru, and corners with 12 Sr. Through its 6 O, Mg shares faces with 8 Sr, and corners with 6 Ru. Through its 6 O, Ru shares faces with 8 Sr, and corners with 2 Mg and 4 Ru (Ru–O–Ru 180°).", "In its magnetic order, a distortion strains the crystal by up to 1.1% and shifts atoms by up to 0.03 Å, which is averaged out in the structure that is given. Before that averaging, 2/3 of Ru has 6 O (2 at 1.92 and 4 at 1.95 Å) and 1/3 has 6 O (2 at 1.89 and 4 at 2.00 Å).", "It has no gap, as the valence and conduction bands overlap, by at least 0.29 eV."]}, "run_times": {"relaxation_and_ground_state": ["The learned potential PET-MAD, first guess at the structure, which DFT may not use (20 atoms): 11 s on 4 vCPUs (Intel Xeon).", "r²SCAN single point, 5 runs (20 atoms): from 5 s (5×5×5 k-mesh, light settings) to 10 s (5×5×5 k-mesh, spin-polarised, light settings) on 4 vCPUs (AMD EPYC), summing to 39 s.", "r²SCAN single point, 7 runs (spin-polarised): from 9 s (20 atoms, 8×8×8 k-mesh) to 46 s (40 atoms, 256 k-points) on 16 vCPUs, summing to 2.5 min.", "r²SCAN relaxation, 4 runs (spin-polarised): from 11 s (20 atoms, 6×6×6 k-mesh, 5 steps) to 48 s (40 atoms, 5×5×5 k-mesh, 7 steps) on 16 vCPUs, summing to 2.1 min.", "r²SCAN single point with band energies, 2 runs (40 atoms, 256 k-points, spin-polarised): 39 s (bands at 6 k-points) and 2.3 min (bands at 58 k-points) on 16 vCPUs (Intel Xeon).", "Together these used 2.1 vCPU-hours."]}}